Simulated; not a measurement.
{"formula": "Cs2MnSiS4", "space_group": "Fddd", "property": "effective masses", "method": {"name": "r²SCAN+rVV10 without spin–orbit coupling or phonons, as the bare bands' conductivity masses, averaged over each edge's carriers at 300 K", "program": "The DFT code and BoltzTraP2 26.3.1"}, "notes": ["A carrier's mass is the harmonic mean over directions.", "The distance to the next band is the least at one k-point, among the states within 0.1 eV of the edge.", "The masses are averaged over magnetic domains.", "The moments are held in their order, which a real crystal may have lost at 300 K. Another order, even of nearly the same energy, can halve or double a heavy mass.", "Values are capped at 50 mₑ. A heavier mass is only rough, and the interpolation's noise can make it far too light.", "The remaining notes are on the crystal's structure and ground state.", "Without a U, the gap in r²SCAN+rVV10 of a compound with moments on an open d shell can be several times too narrow.", "r²SCAN+rVV10 can choose the wrong magnetic order, or give one to a crystal that really has none."], "caution": "Some of these results are doubtful; see the notes after them.", "values": {"electron_mass_mₑ": 3.8, "electron_masses_by_direction_mₑ": {"along b": 2.4, "along a": 3.9, "along c": 9.1}, "electron_density_of_states_mass_mₑ": 4.6, "effective_density_of_conduction_states_at_300_K_per_cm3": 2.5e+20, "distance_to_the_next_conduction_band_of_its_spin_eV": 0.0, "hole_mass_mₑ": 17, "hole_masses_by_direction_mₑ": {"along a": 8.8, "along b": 21, "along c": "over 50"}, "hole_density_of_states_mass_mₑ": 8.5, "effective_density_of_valence_states_at_300_K_per_cm3": 6.2e+20, "distance_to_the_next_valence_band_of_its_spin_eV": 0.03}, "structure": {"origin_choice": 2, "cell": {"a": 5.849, "b": 13.452, "c": 24.434}, "sites": [["Cs", "16g", 0.125, 0.125, 0.3009], ["Mn", "8a", 0.125, 0.125, 0.125], ["Si", "8b", 0.125, 0.125, 0.625], ["S", "32h", 0.0922, 0.2841, 0.8254]], "relaxed_in": "r²SCAN+rVV10", "starting_structure": "a calculated one from the Alexandria database"}, "ground_state": {"method": "r²SCAN+rVV10", "program": "dft", "energy_above_hull_meV_per_atom": 13, "magnetic_order": "antiferromagnetic"}, "notes_on_the_results": {"notes": ["Holes: 8.81 mₑ along a, 21.1 along b and 57 along c, with a harmonic mean of 16.8. Their density-of-states mass, with all bands and valleys, is 8.49 mₑ. At the edge's own wavevector, the next band of its spin lies 0.12 eV lower. Among the states within 0.1 eV of the edge, that vertical distance falls to about 0.03 eV.", "The magnetic cell is twice as large as the crystal's primitive cell. That folds the bands, so the next band can be the same one, brought from another wavevector."], "on_the_method": {"known_error": "We have no test on magnets or on bands as narrow as its electrons' and holes', whose masses depend strongly on the functional, and whose real carriers often hop as small polarons."}}, "run_times": {"this_property": ["r²SCAN+rVV10 single point with band energies, 6 runs (32 atoms, 60 k-points, spin-polarised): from 86 s (bands at 34 k-points) to 7.8 min (bands at 320 k-points) on 16 vCPUs, summing to 24 min.", "BoltzTraP2, band interpolation and Boltzmann transport (32 atoms, 20 bands, 309 irreducible k-points): 6 s on 4 vCPUs (AMD EPYC).", "Together these used 6.5 vCPU-hours."]}}